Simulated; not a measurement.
{"formula": "InRhF6", "space_group": "C2/m", "property": "electric field gradients and quadrupole couplings", "method": {"name": "r²SCAN+rVV10", "program": "dft", "known_error": "In our tests on 74 crystals, 83 quadrupole couplings of various elements lay typically 10% from the measured ones, and within 25% four times in five, though small ones can be far off."}, "notes": ["The gradients are for atoms at rest. Vzz is the tensor's principal value of largest size. A coupling is the size of eQVzz/h, for the isotope's tabulated quadrupole moment Q (Stone, IAEA, INDC(NDS)-0833, 2021). A site's number counts its element's sites in the structure's order.", "Spin–orbit coupling is left out, which can move the gradients at and beside In. In our tests it moved some heavy elements' by next to nothing, and Bi's in Bi₂Se₃ by over half.", "The remaining notes are on the crystal's structure and ground state.", "In our tests on compounds of Rh, Ir, Pd, Pt or Au with oxygen or a halogen, the gap in r²SCAN+rVV10 was typically 30 to 50% narrower than HSE06's, which may itself be too wide."], "caution": "Some of these results are doubtful; see the notes after them.", "values": {"sites": {"In": {"Vzz_1e21_V_per_m2": 8.89, "asymmetry": 0.79, "Vzz_axis": "along b", "isotope": "115In", "quadrupole_coupling_size_MHz": 166, "highest_NQR_line_MHz": 26.2}, "Rh": {"Vzz_1e21_V_per_m2": 4.74, "asymmetry": 0.22}, "F1": {"Vzz_1e21_V_per_m2": 20.3, "asymmetry": 0.06}, "F2": {"Vzz_1e21_V_per_m2": 12.7, "asymmetry": 0.88}}}, "structure": {"cell": {"a": 5.138, "b": 8.075, "c": 5.105, "beta": 102.98}, "sites": [["In", "2a", 0, 0, 0], ["Rh", "2d", 0, 0.5, 0.5], ["F", "4i", 0.2292, 0, 0.718], ["F", "8j", 0.2223, 0.3422, 0.7536]], "relaxed_in": "r²SCAN+rVV10", "starting_structure": "a calculated one from the Alexandria database"}, "ground_state": {"method": "r²SCAN+rVV10", "program": "dft", "energy_above_hull_meV_per_atom": 79, "magnetic_order": "none"}, "notes_on_the_results": {"notes": ["By Löwdin's projections, In's p orbital along the axis of Vzz holds 0.29 electrons, and the two across it 0.34 each on average. These counts move charge from anions to cations, so they compare only between sites with like neighbours, and to about 0.03 electron. In our tests an imbalance of under 0.2 electron followed the gradient poorly.", "Where the asymmetry is near 1, Vzz's sign and axis say little."]}, "run_times": {"this_property": ["r²SCAN+rVV10 single point with electric field gradients (8 atoms, 378 k-points): 14 s on 4 vCPUs (AMD EPYC).", "r²SCAN+rVV10 single point (8 atoms, 378 k-points): 17 s on 4 vCPUs (AMD EPYC).", "Together these used 2.1 vCPU-minutes."]}}